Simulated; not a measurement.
{"formula": "CsLiB2Br8", "space_group": "R-3", "property": "relaxed structure and formation energy", "method": {"name": "r²SCAN+rVV10", "program": "dft"}, "notes": ["The hull is built from a list of measured and predicted phases of these elements, in the same method. Most of those were relaxed by a learned potential and then loosely by DFT, which in a few left the potential's cell as it was.", "A label such as Br1 counts that element's sites, in the structure's order.", "Our list of phases has no other structure of this formula, so none was compared.", "The gap of a halide in r²SCAN+rVV10 is typically 25 to 35% too narrow, by our tests."], "structure": {"cell": {"a": 6.397, "c": 27.923}, "sites": [["Cs", "3a", 0, 0, 0], ["Li", "3b", 0, 0, 0.5], ["B", "6c", 0, 0, 0.2483], ["Br", "6c", 0, 0, 0.3206], ["Br", "18f", -0.001, 0.3007, 0.2252]], "relaxed_in": "r²SCAN+rVV10", "before_relaxation": {"source": "a calculated one from the Alexandria database", "space_group": "R-3", "cell": {"a": 6.532, "c": 30.495}, "sites": [["Cs", "3a", 0, 0, 0], ["Li", "3b", 0, 0, 0.5], ["B", "6c", 0, 0, 0.2435], ["Br", "6c", 0, 0, 0.3104], ["Br", "18f", 0, 0.2965, 0.2228]]}}, "values": {"formation_energy_eV_per_atom": -1.021, "energy_above_hull_meV_per_atom": 15, "cohesive_energy_eV_per_atom": 3.26, "band_gap_eV": 5.15, "gap_is_direct": false, "least_direct_gap_eV": 5.16, "density_g_per_cm3": 4.03, "volume_Å3_per_atom": 27.49, "magnetic_order": "none", "dimensions_of_bonding": 3, "is_polar": false, "nearest_neighbours_Å": {"B–Br": 2.02, "Li–Br": 2.78, "Cs–Br": 3.71}, "neighbours": {"Cs": "12 Br (6 at 3.71 and 6 at 3.76 Å) [CsBr₁₂ cuboctahedron]", "Li": "6 Br at 2.78 Å [LiBr₆ octahedron]", "B": "4 Br (1 at 2.02 and 3 at 2.03 Å)", "Br1": "1 B at 2.02 Å and 3 Cs at 3.71 Å", "Br2": "1 B at 2.03 Å, 1 Li at 2.78 Å and 1 Cs at 3.76 Å"}, "lowest_mixture_of_other_formulas": [{"formula": "CsBBr4", "space_group": "P2_1/c", "share_of_atoms": 0.5, "formation_energy_eV_per_atom": -1.124, "structure_is_by_analogy": true}, {"formula": "BBr3", "space_group": "P6_3/m", "share_of_atoms": 0.333, "formation_energy_eV_per_atom": -0.555, "structure_is_from": "the Materials Project"}, {"formula": "LiBr", "space_group": "Fm-3m", "share_of_atoms": 0.167, "formation_energy_eV_per_atom": -1.736, "structure_is_from": "the Materials Project"}], "energy_above_that_mixture_meV_per_atom": 15}, "notes_on_the_results": {"notes": ["DFT reaches this structure both by itself and after a learned potential has taken the relaxation's first steps. No distortion of lower symmetry was looked for, except any that an order of spins or orbitals brings, so the crystal may be unstable against one.", "Through its 6 Br, Li shares corners with 6 B. Through its 4 Br, B shares corners with 3 Li. That count leaves out Cs.", "The formation energy is relative to bcc Cs, bcc Li, α-rhombohedral B and solid Br₂.", "No moments survive from a start with parallel spins.", "The band gap is indirect, from a point near k = (0.58, −0.39, 0.78) to a point near k = (0.63, −0.29, 0.77). At their nearest, the two edges' k-points lie 0.15 Å⁻¹ apart. The least direct gap lies at a point near k = (0.67, −0.38, 0.58). Here k is in the reciprocal axes of the conventional cell."], "on_the_method": {"known_error": "On compounds with a large volume per atom in our tests, it missed measured formation enthalpies by 0.06 eV per atom and volumes by 1.7% on average. Its competing phases and elements may have used any of our builds. Put on one zero, their energies agreed within 0.13 meV per atom in nine of ten, but about one magnetic run in fifty ended in another state."}}, "run_times": {"relaxation_and_ground_state": ["The learned potential PET-MAD, first guess at the structure, which DFT may not use (12 atoms): 12 s on 4 vCPUs (AMD EPYC).", "r²SCAN+rVV10 single point, 2 runs (12 atoms, 32 k-points, spin-polarised): 17 to 18 s each on 4 vCPUs (Intel Xeon).", "r²SCAN+rVV10 single point (12 atoms, 196 k-points): 8 s on 16 vCPUs (Intel Xeon).", "r²SCAN+rVV10 relaxation, 2 runs (12 atoms): 8 s (25 k-points, 6 steps) and 9 s (32 k-points, 7 steps) on 16 vCPUs (Intel Xeon).", "r²SCAN+rVV10 relaxation (12 atoms, 25 k-points, 2 steps): 10 s on 4 vCPUs (Intel Xeon).", "r²SCAN+rVV10 single point with band energies, 2 runs (12 atoms, 32 k-points): 4 s (bands at 38 k-points) and 6 s (bands at 52 k-points) on 16 vCPUs (AMD EPYC).", "r²SCAN+rVV10 single point with band energies, 2 runs (12 atoms, 32 k-points): 13 s (bands at 15 k-points) and 23 s (bands at 30 k-points) on 4 vCPUs (Intel Xeon).", "Together these used 16 vCPU-minutes."]}}